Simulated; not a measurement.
{"formula": "Na2YReN4", "space_group": "I2_12_12_1", "property": "band gap", "method": {"name": "HSE06, without phonons or spin–orbit coupling, but for the values that name the coupling", "program": "dft", "known_error": "In our tests on 150 semiconductors to which it gave 1 to 4 eV, HSE06 missed the measured gap by 0.3 eV on average, and was up to about 1 eV too narrow in ionic ones."}, "notes": ["HSE06's band edges were sought on its k-mesh, at points where the ground state's bands lie at or near their edges, and where its own levels pointed to a narrower gap. So a place that symmetry doesn't fix is usually taken from those bands, and is only rough.", "The change that spin–orbit coupling makes to the gap is from HSE06 made self-consistent with it.", "Coordinates of k are in the reciprocal axes of the conventional cell."], "values": {"band_gap_eV": 2.54, "gap_type": "indirect, but nearly direct", "valence_top_at": "near k = (0.17, 0.17, 0)", "conduction_bottom_at": "Γ", "least_direct_gap_eV": 2.56, "least_direct_gap_at": "Γ", "band_gap_with_spin_orbit_eV": 2.54, "least_direct_gap_with_spin_orbit_eV": 2.56}, "structure": {"cell": {"a": 6.918, "b": 7.503, "c": 8.865}, "sites": [["Na", "4a", 0.0518, 0, 0.25], ["Na", "4b", 0.25, 0.7713, 0], ["Y", "4b", 0.25, 0.2366, 0], ["Re", "4a", 0.6122, 0, 0.25], ["N", "8d", 0.0102, 0.0255, 0.9351], ["N", "8d", 0.2289, 0.3105, 0.2489]], "relaxed_in": "r²SCAN", "starting_structure": "a calculated one from the Alexandria database"}, "ground_state": {"method": "r²SCAN", "program": "dft", "energy_above_hull_meV_per_atom": 38, "band_gap_eV": 1.9, "band_gap_with_spin_orbit_eV": 1.89, "magnetic_order": "none"}, "notes_on_the_results": {"notes": ["At their nearest, the two edges' k-points lie 0.21 Å⁻¹ apart."]}, "run_times": {"this_property": ["HSE06 single point with band energies, 2 runs (16 atoms): 15 s (16 k-points, bands at 1 k-point) and 31 s (45 k-points, bands at 7 k-points) on 16 vCPUs (Intel Xeon).", "HSE06+SOC single point with band energies (16 atoms, 16 k-points, bands at 1 k-point): 1.9 min on 16 vCPUs (Intel Xeon).", "Together these used 42 vCPU-minutes."]}}